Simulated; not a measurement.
{"formula": "CaRu4As12", "space_group": "Im-3", "property": "phonon-limited electrical resistivity", "method": {"name": "An attempt at harmonic phonons and their coupling to the electrons by linear response in r²SCAN, without spin–orbit coupling, and then at the Boltzmann equation, whose result our own script scales to the converged plasma energy", "program": "dft"}, "notes": ["The DFT code relaxed the crystal again in r²SCAN, where its volume is the same. Linear response gave its harmonic phonons and their coupling to the electrons, on a mesh that stands for a supercell 15 Å wide. The electrons' smearing of 0.4 eV, with which the phonons were calculated, can hide a weak charge-density wave. For the sums over the Fermi surface, the phonons and their coupling were interpolated onto a much denser mesh."], "caution": "Some of these results are doubtful; see the notes after them.", "values": {"resistivity_300K_microohm_cm": null}, "structure": {"cell": {"a": 8.532}, "sites": [["Ca", "2a", 0, 0, 0], ["Ru", "8c", 0.25, 0.25, 0.25], ["As", "24g", 0, 0.1492, 0.351]], "relaxed_in": "r²SCAN", "starting_structure": "a calculated one from the Alexandria database"}, "ground_state": {"method": "r²SCAN", "program": "dft", "energy_above_hull_meV_per_atom": 23, "magnetic_order": "none"}, "notes_on_the_results": {"notes": ["No value is given. Its Fermi surface has features that are too fine for the mesh. There were 2 runs, in which the phonons' mesh, the k-points and the Fermi surface's mesh stood for supercells of the following widths. At 15, 30 and 89 Å, the Fermi surface wasn't well resolved, and λ was 0.15. At 15, 30 and 118 Å, the same happened. No larger mesh was tried, by our limits on a calculation's memory and time.", "The run's numbers follow all the same. They may be far off.", "By the Boltzmann equation, phonons give a perfect crystal 104 μΩ cm at 300 K.", "Carriers, in r²SCAN: a plasma energy of 1.54 eV, 0.19 states per eV per atom at the Fermi level, and a root mean square speed of 0.30 × 10⁶ m/s. The density of states is averaged over much less than 0.1 eV, and a mean over that range differs from it.", "Scattering: λ = 0.15, and λ_tr = 0.17 with each collision counted by how much it turns the current. Half of λ_tr comes from phonons under 22.9 meV. The lifetime, by Drude's formula, is 19.7 fs.", "In μΩ cm, the resistivity is 1207 λ_tr over the square of the plasma energy in eV, times 0.94 for how fully 300 K excites the phonons, and times 1.28 for the rest: the current favours the states that scatter least, and the bands change within kT of the Fermi level. With only the temperature and the phonons' excitation changed, as in Ziman's formula, it rises by 0.371% per K at 300 K, and falls to 14.1 μΩ cm at 77 K, where that formula errs high. Half of the resistivity at 77 K comes from phonons under 14.3 meV.", "The mean free path, weighted by the current, is 8.09 nm. A square wire 8 nm wide along an edge of the cubic cell would have 184 μΩ cm, if its walls scatter every electron diffusely. Wires in other directions may differ: in our two tests on cubic metals, they gave up to 7% more in NiAl, and about twice as much in ReO₃.", "By Drude's formula, the resistivity is scaled from the plasma energy on the Fermi surface's mesh to the converged one. The mean free path isn't scaled, and its change with the mesh isn't given. With an eighth of the points on the mesh for the Fermi surface, the resistivity comes out within 1%, and the wire's differs by under 1%. The density of states on the mesh for the Fermi surface is 30% below the converged one, so λ is probably about as much too low. The figure that is given for the states at the Fermi level is the converged one, and not the mesh's. These numbers are from the run at 15, 30 and 118 Å."], "on_the_method": {"known_error": "In our tests it gave 0.35 to 1.6 times the measured resistivities of 37 compounds, and typically 0.85 times. Those runs had passed the checks that this one failed."}}, "run_times": {"this_property": ["r²SCAN single point, 2 runs (17 atoms): 10 s (3×3×3 k-mesh) and 23 s (256 k-points) on 4 vCPUs (Intel Xeon).", "r²SCAN relaxation (17 atoms, 5×5×5 k-mesh, 2 steps): 10 s on 16 vCPUs (Intel Xeon).", "r²SCAN DFPT electron–phonon coupling with its ground state, Boltzmann resistivity and Eliashberg equations, 2 runs (17 atoms, 4×4×4 k-mesh, 2×2×2 q-mesh): 18 min (16×16×16 fine k- and q-mesh) and 20 min (12×12×12 fine k- and q-mesh) on 60 vCPUs (Intel Xeon).", "Together these used 38 vCPU-hours."]}}